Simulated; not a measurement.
{"material": "amorphous Zr₀.₉Y₀.₁O₁.₉₅ on Si", "family": "amorphous insulators on silicon, germanium and other cubic channels", "design": {"channel": "Si", "host": "Zr", "guest": "Y", "share": 0.1, "nitrogen": 0}, "what": "one periodic stack of amorphous Zr₀.₉Y₀.₁O₁.₉₅ and Si(001), with two interfaces", "formula": "Y4Zr34O90Si88", "method": "A stack is periodic, with two abrupt interfaces on Si(001), and has no native oxide, interlayer, hydrogen or fixed charge. The insulator has just enough extra anions to take the electrons of the faces' cut bonds. The insulator was melted and quenched between the faces by the learned potential PET-MAD, with every mass set to 25 u, under restraints that keep the channel whole, its back bonds free of anions, the anions apart and the film unpolarised. Then r²SCAN relaxed it for up to about eight steps at one k-point, with the channel's inner planes held, and lined up the two sides by the potentials at their atoms. The insulator's edges are medians over 6 cells of the glass alone, which PET-MAD quenched and r²SCAN relaxed. They are from PBE0 with 1/ε∞ of exact exchange, in one snapshot of PET-MAD's zero-point and 300 K vibrations. The channel's edges are HSE06's at r²SCAN's lattice, with the valence edge raised as spin–orbit coupling raises r²SCAN's. The code is our DFT code, but for the channel's lattice and spin–orbit shift and the glass's ε∞, which are VASP's.", "check_against_measurements": {"summary": "This method failed its check, against internal photoemission from one group on 12 channels and photoemission from seven groups on silicon. Between channels, a change in the insulator's conduction edge over the channel's valence edge was 0.68 eV off (root mean square), where 0.5 was allowed and predicting no change gives 0.70. A change of insulator was 0.69 eV off for electrons, against 0.64, and 0.87 for holes, against 0.92. Without silica, both were about twice as far off as predicting no change. Against internal photoemission, the conduction edges of insulators other than silica lay 0.5 eV too low on silicon, on average, and 0.5 eV too high on germanium. Barriers for holes were 0.7 eV too high on average, and Al₂O₃'s and HfO₂'s on silicon 0.9 to 2.3 eV too high. Nine of the alloy channels weren't compared, SiGe among them. The channel's gap, which the barrier for electrons subtracts, is unchecked, as are the density, the permittivity and the bonds.", "properties": {}}, "caveats": ["The potential feels no long-range field, and it sets where the ions near the interface end up, and so the interface's dipole. Melting eight pairs again in r²SCAN moved their mean barriers by up to 0.7 eV, and the standard errors leave that out.", "A stack has a gap if r²SCAN gives it over 0.3 eV at its one k-point. The others are averaged in, and the mean is unsound if they are the majority.", "By our own rule, a cell is partly crystallised if its cations' strongest Bragg peak is over half a perfect crystal's. Glassy ones have 0.15 to 0.4 of it, and some lie between.", "The hybrid's gaps of these glasses can miss those of real films by about 2 eV either way. Silica's is 9.9 eV against a measured 8.9 (Afanas'ev and Stesmans, 2000)."], "why_null": "On silicon, melts by this potential put the conduction edges of Al₂O₃, AlN and ZrO₂ 0.9 to 1.7 eV below those from internal photoemission, so such melts' barriers are left null where the cations are mostly Al or mostly Zr.", "against_photoemission": "This very pair wasn't compared. In the check's ZrO₂ on Si, the insulator's conduction edge over the channel's valence edge is 0.57 eV below the median of 3 series of measurements (whose values span 1.0 eV), and the barrier for holes is 0.30 eV above the median of 3 series of measurements (whose values span 0.6 eV). This design may miss by another amount.", "this_stack": {"electron_barrier_ev": null, "hole_barrier_ev": null, "r2scan_gap_at_one_k_point_ev": 1.154}, "mean_of_all_stacks": {"electron_barrier_ev": null, "hole_barrier_ev": null, "percent_with_a_gap": 100.0}, "partly_crystallised": false, "strongest_bragg_peak_of_the_cations": 0.233, "mean_atom_of_the_channel_faces": {"bonds_to_insulator_anions": 2.0, "bonds_to_insulator_cations": 0.0, "bonds_along_the_face": 0.0, "share_with_under_four_bonds": 0.0}, "largest_force_left_ev_angstrom": 0.061, "quench_ps": 13.8, "structure_from_learned_potential": {"lattice_angstrom": [[10.88, 0.0, 0.0], [0.0, 10.88, 0.0], [0.0, 0.0, 31.481]], "sites_fractional": [["Si", 0.9769, 0.9783, 0.4311], ["Si", 0.2715, 0.2598, 0.4304], ["Si", 0.0326, 0.5317, 0.4349], ["Si", 0.2182, 0.7536, 0.4297], ["Si", 0.5165, 0.0259, 0.4346], ["Si", 0.7363, 0.2183, 0.4376], ["Si", 0.4604, 0.4789, 0.4342], ["Si", 0.7657, 0.7787, 0.4331], ["Si", 0.1258, 0.3768, 0.3915], ["Si", 0.3823, 0.1275, 0.3868], ["Si", 0.1129, 0.8785, 0.3838], ["Si", 0.3681, 0.6323, 0.3912], ["Si", 0.6243, 0.3739, 0.3962], ["Si", 0.8726, 0.1242, 0.3894], ["Si", 0.6212, 0.8803, 0.3904], ["Si", 0.8743, 0.6264, 0.3931], ["Si", 0.9999, 0.2522, 0.3474], ["Si", 0.2512, 0.0019, 0.3456], ["Si", 0.9923, 0.7453, 0.3444], ["Si", 0.2494, 0.5016, 0.3464], ["Si", 0.5069, 0.2549, 0.346], ["Si", 0.7482, 0.0, 0.3456], ["Si", 0.4992, 0.7504, 0.3472], ["Si", 0.7487, 0.4982, 0.3496], ["Si", 0.125, 0.125, 0.3024], ["Si", 0.375, 0.375, 0.3024], ["Si", 0.125, 0.625, 0.3024], ["Si", 0.375, 0.875, 0.3024], ["Si", 0.625, 0.125, 0.3024], ["Si", 0.875, 0.375, 0.3024], ["Si", 0.625, 0.625, 0.3024], ["Si", 0.875, 0.875, 0.3024], ["Si", 0.0, 0.0, 0.2592], ["Si", 0.25, 0.25, 0.2592], ["Si", 0.0, 0.5, 0.2592], ["Si", 0.25, 0.75, 0.2592], ["Si", 0.5, 0.0, 0.2592], ["Si", 0.75, 0.25, 0.2592], ["Si", 0.5, 0.5, 0.2592], ["Si", 0.75, 0.75, 0.2592], ["Si", 0.125, 0.375, 0.216], ["Si", 0.375, 0.125, 0.216], ["Si", 0.125, 0.875, 0.216], ["Si", 0.375, 0.625, 0.216], ["Si", 0.625, 0.375, 0.216], ["Si", 0.875, 0.125, 0.216], ["Si", 0.625, 0.875, 0.216], ["Si", 0.875, 0.625, 0.216], ["Si", 0.0, 0.25, 0.1728], ["Si", 0.25, 0.0, 0.1728], ["Si", 0.0, 0.75, 0.1728], ["Si", 0.25, 0.5, 0.1728], ["Si", 0.5, 0.25, 0.1728], ["Si", 0.75, 0.0, 0.1728], ["Si", 0.5, 0.75, 0.1728], ["Si", 0.75, 0.5, 0.1728], ["Si", 0.125, 0.125, 0.1296], ["Si", 0.375, 0.375, 0.1296], ["Si", 0.125, 0.625, 0.1296], ["Si", 0.375, 0.875, 0.1296], ["Si", 0.625, 0.125, 0.1296], ["Si", 0.875, 0.375, 0.1296], ["Si", 0.625, 0.625, 0.1296], ["Si", 0.875, 0.875, 0.1296], ["Si", 0.9979, 0.0009, 0.0849], ["Si", 0.2447, 0.2585, 0.0867], ["Si", 0.0006, 0.5007, 0.0848], ["Si", 0.247, 0.7529, 0.0854], ["Si", 0.4978, 0.0032, 0.0861], ["Si", 0.7511, 0.2473, 0.0845], ["Si", 0.5021, 0.4971, 0.088], ["Si", 0.7468, 0.7524, 0.0886], ["Si", 0.1258, 0.3806, 0.0388], ["Si", 0.3729, 0.1359, 0.0458], ["Si", 0.1256, 0.8799, 0.0404], ["Si", 0.3774, 0.6228, 0.0468], ["Si", 0.6217, 0.3722, 0.0431], ["Si", 0.8717, 0.1213, 0.0386], ["Si", 0.6222, 0.8725, 0.0448], ["Si", 0.8709, 0.6316, 0.0457], ["Si", 0.0241, 0.2262, 0.9976], ["Si", 0.2397, 0.0304, 0.0013], ["Si", 0.9722, 0.7735, 0.0015], ["Si", 0.2806, 0.4916, 0.9988], ["Si", 0.4756, 0.2709, 0.9985], ["Si", 0.7563, 0.9694, 0.9975], ["Si", 0.5176, 0.7254, 0.0036], ["Si", 0.7269, 0.5225, 0.0049], ["Zr", 0.1971, 0.81, 0.6006], ["O", 0.113, 0.078, 0.551], ["Zr", 0.986, 0.6456, 0.9035], ["O", 0.4306, 0.3336, 0.7138], ["O", 0.026, 0.7637, 0.5838], ["O", 0.3503, 0.084, 0.5514], ["Zr", 0.9449, 0.1283, 0.5297], ["Zr", 0.2639, 0.422, 0.7396], ["O", 0.9053, 0.9237, 0.7526], ["O", 0.425, 0.0782, 0.8864], ["O", 0.158, 0.5952, 0.8791], ["O", 0.8012, 0.296, 0.6375], ["O", 0.5471, 0.7137, 0.555], ["O", 0.6065, 0.8925, 0.8751], ["O", 0.3484, 0.3592, 0.7941], ["Zr", 0.237, 0.1289, 0.6001], ["O", 0.7202, 0.4748, 0.6905], ["O", 0.735, 0.4833, 0.4745], ["Zr", 0.6345, 0.5995, 0.5095], ["O", 0.1638, 0.5133, 0.7867], ["O", 0.8939, 0.0139, 0.8428], ["Zr", 0.8706, 0.0662, 0.6348], ["O", 0.6828, 0.0758, 0.665], ["O", 0.0364, 0.7265, 0.773], ["O", 0.3576, 0.3622, 0.8822], ["O", 0.532, 0.9065, 0.611], ["O", 0.1906, 0.2717, 0.714], ["Zr", 0.9302, 0.7062, 0.6332], ["Zr", 0.3339, 0.6843, 0.6887], ["Zr", 0.2267, 0.4372, 0.8449], ["O", 0.2353, 0.8582, 0.4656], ["Y", 0.7434, 0.1425, 0.8157], ["O", 0.9631, 0.2787, 0.9543], ["O", 0.2247, 0.968, 0.6285], ["O", 0.6296, 0.1178, 0.4512], ["Zr", 0.7859, 0.3016, 0.7025], ["O", 0.4474, 0.9809, 0.4778], ["O", 0.6255, 0.6268, 0.99], ["Zr", 0.5038, 0.0215, 0.6634], ["O", 0.4072, 0.1645, 0.6393], ["O", 0.0365, 0.152, 0.6355], ["O", 0.2586, 0.577, 0.9576], ["O", 0.667, 0.9719, 0.7851], ["Zr", 0.2295, 0.0131, 0.5016], ["Zr", 0.3413, 0.6572, 0.9069], ["O", 0.2296, 0.3167, 0.6165], ["O", 0.9599, 0.3395, 0.704], ["O", 0.7946, 0.7916, 0.8277], ["O", 0.1584, 0.0682, 0.8683], ["O", 0.9523, 0.2961, 0.5556], ["O", 0.6617, 0.8533, 0.6996], ["O", 0.6559, 0.3726, 0.8946], ["O", 0.2812, 0.5003, 0.6786], ["O", 0.1313, 0.6402, 0.4466], ["Zr", 0.0523, 0.1602, 0.725], ["O", 0.3354, 0.9899, 0.9649], ["O", 0.2858, 0.8563, 0.5471], ["O", 0.7876, 0.7017, 0.9163], ["O", 0.5606, 0.2003, 0.8308], ["Zr", 0.5371, 0.7255, 0.6184], ["O", 0.8734, 0.8788, 0.9809], ["O", 0.8798, 0.1192, 0.7016], ["Y", 0.7986, 0.8889, 0.8987], ["O", 0.3635, 0.3694, 0.4466], ["Zr", 0.0356, 0.82, 0.7164], ["Zr", 0.5083, 0.546, 0.7946], ["O", 0.5866, 0.3953, 0.7802], ["O", 0.5163, 0.6517, 0.6794], ["O", 0.82, 0.2376, 0.4835], ["Zr", 0.6967, 0.6704, 0.7056], ["O", 0.7004, 0.7419, 0.4781], ["O", 0.8498, 0.2223, 0.869], ["O", 0.5365, 0.4361, 0.6229], ["O", 0.0229, 0.6908, 0.9627], ["O", 0.1447, 0.996, 0.7263], ["O", 0.1305, 0.1248, 0.9849], ["O", 0.3391, 0.0912, 0.7929], ["O", 0.6772, 0.9833, 0.9526], ["O", 0.3753, 0.3789, 0.9869], ["O", 0.4029, 0.8471, 0.7948], ["O", 0.0865, 0.3352, 0.8617], ["O", 0.2295, 0.7792, 0.7338], ["Zr", 0.3019, 0.9812, 0.8458], ["O", 0.4881, 0.5434, 0.4799], ["Zr", 0.4804, 0.9471, 0.9278], ["O", 0.8711, 0.8799, 0.4463], ["O", 0.3563, 0.8408, 0.8892], ["Zr", 0.7444, 0.9951, 0.7259], ["Zr", 0.3322, 0.9551, 0.7453], ["O", 0.8413, 0.049, 0.5711], ["Zr", 0.8557, 0.4093, 0.5125], ["O", 0.3463, 0.7054, 0.6225], ["Y", 0.4725, 0.9145, 0.542], ["Zr", 0.3908, 0.356, 0.6508], ["Zr", 0.6658, 0.5689, 0.9011], ["Zr", 0.6174, 0.8147, 0.816], ["O", 0.9974, 0.1821, 0.7849], ["O", 0.7395, 0.4986, 0.5568], ["O", 0.986, 0.8074, 0.8781], ["O", 0.4632, 0.7763, 0.9587], ["Zr", 0.4839, 0.232, 0.7698], ["O", 0.6054, 0.6288, 0.8437], ["O", 0.6957, 0.1925, 0.7492], ["O", 0.9197, 0.5226, 0.6235], ["O", 0.2343, 0.1728, 0.4701], ["O", 0.5214, 0.2116, 0.9537], ["O", 0.9159, 0.9029, 0.6565], ["O", 0.994, 0.4782, 0.4814], ["Y", 0.0266, 0.3517, 0.6328], ["Zr", 0.0244, 0.1693, 0.8475], ["O", 0.7719, 0.4693, 0.9595], ["O", 0.6179, 0.676, 0.7644], ["Zr", 0.843, 0.3514, 0.913], ["O", 0.7198, 0.6665, 0.6318], ["O", 0.4741, 0.0775, 0.7259], ["Zr", 0.7246, 0.4664, 0.6223], ["O", 0.3536, 0.6025, 0.8372], ["O", 0.1107, 0.7312, 0.6623], ["O", 0.3669, 0.5965, 0.7512], ["O", 0.8835, 0.7007, 0.6998], ["O", 0.0287, 0.0302, 0.4771], ["Zr", 0.9635, 0.8567, 0.8141], ["O", 0.4005, 0.8776, 0.6897], ["Zr", 0.2298, 0.6979, 0.793], ["O", 0.1692, 0.8629, 0.8189], ["O", 0.8784, 0.5035, 0.8828], ["O", 0.4916, 0.5687, 0.9162], ["Zr", 0.4982, 0.2593, 0.8903]]}, "structure_after_r2scan": {"lattice_angstrom": [[10.88, 0.0, 0.0], [0.0, 10.88, 0.0], [0.0, 0.0, 31.481]], "sites_fractional": [["Si", 0.9778, 0.977, 0.4296], ["Si", 0.2734, 0.2604, 0.429], ["Si", 0.0349, 0.5308, 0.4333], ["Si", 0.22, 0.7514, 0.4281], ["Si", 0.5169, 0.0263, 0.4328], ["Si", 0.7371, 0.2162, 0.4359], ["Si", 0.4629, 0.4776, 0.4329], ["Si", 0.7666, 0.7789, 0.4321], ["Si", 0.1265, 0.3764, 0.3907], ["Si", 0.3822, 0.1276, 0.3859], ["Si", 0.1147, 0.8775, 0.3831], ["Si", 0.3704, 0.631, 0.3908], ["Si", 0.6271, 0.3745, 0.3963], ["Si", 0.8742, 0.1238, 0.3886], ["Si", 0.6213, 0.8793, 0.3899], ["Si", 0.8746, 0.6255, 0.3932], ["Si", 0.0006, 0.2523, 0.3466], ["Si", 0.2514, 0.0017, 0.3449], ["Si", 0.9922, 0.745, 0.3442], ["Si", 0.2502, 0.5017, 0.346], ["Si", 0.5083, 0.2555, 0.3458], ["Si", 0.7483, 0.9996, 0.3452], ["Si", 0.4995, 0.7499, 0.3466], ["Si", 0.7496, 0.4984, 0.3491], ["Si", 0.125, 0.125, 0.3024], ["Si", 0.375, 0.375, 0.3024], ["Si", 0.125, 0.625, 0.3024], ["Si", 0.375, 0.875, 0.3024], ["Si", 0.625, 0.125, 0.3024], ["Si", 0.875, 0.375, 0.3024], ["Si", 0.625, 0.625, 0.3024], ["Si", 0.875, 0.875, 0.3024], ["Si", 0.0, 0.0, 0.2592], ["Si", 0.25, 0.25, 0.2592], ["Si", 0.0, 0.5, 0.2592], ["Si", 0.25, 0.75, 0.2592], ["Si", 0.5, 0.0, 0.2592], ["Si", 0.75, 0.25, 0.2592], ["Si", 0.5, 0.5, 0.2592], ["Si", 0.75, 0.75, 0.2592], ["Si", 0.125, 0.375, 0.216], ["Si", 0.375, 0.125, 0.216], ["Si", 0.125, 0.875, 0.216], ["Si", 0.375, 0.625, 0.216], ["Si", 0.625, 0.375, 0.216], ["Si", 0.875, 0.125, 0.216], ["Si", 0.625, 0.875, 0.216], ["Si", 0.875, 0.625, 0.216], ["Si", 0.0, 0.25, 0.1728], ["Si", 0.25, 0.0, 0.1728], ["Si", 0.0, 0.75, 0.1728], ["Si", 0.25, 0.5, 0.1728], ["Si", 0.5, 0.25, 0.1728], ["Si", 0.75, 0.0, 0.1728], ["Si", 0.5, 0.75, 0.1728], ["Si", 0.75, 0.5, 0.1728], ["Si", 0.125, 0.125, 0.1296], ["Si", 0.375, 0.375, 0.1296], ["Si", 0.125, 0.625, 0.1296], ["Si", 0.375, 0.875, 0.1296], ["Si", 0.625, 0.125, 0.1296], ["Si", 0.875, 0.375, 0.1296], ["Si", 0.625, 0.625, 0.1296], ["Si", 0.875, 0.875, 0.1296], ["Si", 0.0001, 0.9979, 0.0847], ["Si", 0.2473, 0.2561, 0.0864], ["Si", 0.0021, 0.4985, 0.0847], ["Si", 0.2488, 0.7508, 0.0854], ["Si", 0.4999, 0.0012, 0.086], ["Si", 0.753, 0.2453, 0.0843], ["Si", 0.5033, 0.4957, 0.088], ["Si", 0.7485, 0.7498, 0.088], ["Si", 0.1272, 0.3773, 0.0382], ["Si", 0.3763, 0.133, 0.0453], ["Si", 0.1286, 0.8767, 0.0397], ["Si", 0.378, 0.6199, 0.0462], ["Si", 0.6226, 0.3695, 0.0429], ["Si", 0.8734, 0.1174, 0.038], ["Si", 0.6223, 0.8693, 0.0437], ["Si", 0.8724, 0.6277, 0.0447], ["Si", 0.0293, 0.219, 0.9979], ["Si", 0.2452, 0.0263, 0.0009], ["Si", 0.9752, 0.7693, 0.0013], ["Si", 0.283, 0.4867, 0.9987], ["Si", 0.4776, 0.2685, 0.9981], ["Si", 0.7593, 0.9641, 0.9968], ["Si", 0.5195, 0.7193, 0.0028], ["Si", 0.7277, 0.5185, 0.0045], ["Zr", 0.2052, 0.8005, 0.5985], ["O", 0.1179, 0.0765, 0.5497], ["Zr", 0.9957, 0.6315, 0.9041], ["O", 0.4375, 0.322, 0.7104], ["O", 0.0331, 0.7555, 0.5824], ["O", 0.3545, 0.0763, 0.55], ["Zr", 0.9508, 0.1249, 0.5279], ["Zr", 0.2779, 0.4168, 0.7382], ["O", 0.9143, 0.9146, 0.7509], ["O", 0.4382, 0.0683, 0.8841], ["O", 0.168, 0.5836, 0.8783], ["O", 0.8073, 0.2889, 0.6366], ["O", 0.554, 0.7097, 0.5547], ["O", 0.6162, 0.8766, 0.8745], ["O", 0.3759, 0.3657, 0.7922], ["Zr", 0.2424, 0.1209, 0.5984], ["O", 0.7307, 0.4699, 0.6883], ["O", 0.7425, 0.4854, 0.4724], ["Zr", 0.6392, 0.5966, 0.508], ["O", 0.1799, 0.5088, 0.7844], ["O", 0.9023, 0.0006, 0.8438], ["Zr", 0.8751, 0.0598, 0.6334], ["O", 0.69, 0.0666, 0.6625], ["O", 0.0487, 0.7192, 0.7718], ["O", 0.3671, 0.352, 0.8794], ["O", 0.5408, 0.9064, 0.6077], ["O", 0.1961, 0.2633, 0.7207], ["Zr", 0.9368, 0.7002, 0.6318], ["Zr", 0.346, 0.6776, 0.6872], ["Zr", 0.2395, 0.4346, 0.8431], ["O", 0.2402, 0.8555, 0.4642], ["Y", 0.7551, 0.1285, 0.8144], ["O", 0.9688, 0.2684, 0.9536], ["O", 0.2324, 0.9592, 0.6263], ["O", 0.6294, 0.1178, 0.4499], ["Zr", 0.7933, 0.2969, 0.7022], ["O", 0.4467, 0.9824, 0.4763], ["O", 0.6277, 0.6223, 0.9873], ["Zr", 0.5119, 0.0166, 0.6609], ["O", 0.4139, 0.1582, 0.6367], ["O", 0.0434, 0.1443, 0.6368], ["O", 0.2604, 0.5705, 0.9566], ["O", 0.6769, 0.9571, 0.7836], ["Zr", 0.2356, 0.0119, 0.4989], ["Zr", 0.3461, 0.6539, 0.9072], ["O", 0.2342, 0.3086, 0.6153], ["O", 0.9678, 0.3305, 0.7017], ["O", 0.8057, 0.7779, 0.826], ["O", 0.1688, 0.0613, 0.8645], ["O", 0.9569, 0.2921, 0.5545], ["O", 0.6707, 0.8439, 0.6962], ["O", 0.6597, 0.365, 0.8927], ["O", 0.2896, 0.4929, 0.6772], ["O", 0.1323, 0.6395, 0.4458], ["Zr", 0.056, 0.151, 0.7241], ["O", 0.3412, 0.9865, 0.9638], ["O", 0.2908, 0.8486, 0.5455], ["O", 0.7977, 0.6866, 0.9142], ["O", 0.5728, 0.196, 0.8282], ["Zr", 0.549, 0.7261, 0.6174], ["O", 0.8752, 0.872, 0.9793], ["O", 0.8825, 0.1133, 0.7002], ["Y", 0.8081, 0.8757, 0.899], ["O", 0.3662, 0.3686, 0.4458], ["Zr", 0.0455, 0.8099, 0.7154], ["Zr", 0.5196, 0.5299, 0.7928], ["O", 0.6077, 0.3888, 0.7722], ["O", 0.527, 0.6433, 0.6772], ["O", 0.8205, 0.2358, 0.4819], ["Zr", 0.705, 0.6608, 0.7045], ["O", 0.6995, 0.743, 0.4772], ["O", 0.8586, 0.2157, 0.8671], ["O", 0.5467, 0.4236, 0.621], ["O", 0.0288, 0.689, 0.962], ["O", 0.1524, 0.9886, 0.7244], ["O", 0.136, 0.1195, 0.9834], ["O", 0.3502, 0.0848, 0.7905], ["O", 0.6826, 0.9775, 0.9509], ["O", 0.3767, 0.3745, 0.985], ["O", 0.4063, 0.8413, 0.7925], ["O", 0.1011, 0.326, 0.8534], ["O", 0.24, 0.7729, 0.7316], ["Zr", 0.3137, 0.9743, 0.8437], ["O", 0.4927, 0.5424, 0.4786], ["Zr", 0.4861, 0.9391, 0.9277], ["O", 0.8721, 0.8795, 0.4456], ["O", 0.3635, 0.8361, 0.8879], ["Zr", 0.7526, 0.9839, 0.7244], ["Zr", 0.3403, 0.9507, 0.7429], ["O", 0.8488, 0.0457, 0.57], ["Zr", 0.8601, 0.4058, 0.5104], ["O", 0.3571, 0.7005, 0.6212], ["Y", 0.477, 0.9069, 0.5393], ["Zr", 0.3985, 0.3489, 0.6481], ["Zr", 0.6695, 0.5572, 0.9017], ["Zr", 0.6306, 0.7989, 0.8157], ["O", 0.9898, 0.1664, 0.7833], ["O", 0.7426, 0.4919, 0.5551], ["O", 0.9948, 0.7908, 0.8764], ["O", 0.4625, 0.7676, 0.9574], ["Zr", 0.5017, 0.2253, 0.7668], ["O", 0.6185, 0.6099, 0.8419], ["O", 0.7013, 0.1784, 0.7475], ["O", 0.9266, 0.5159, 0.6212], ["O", 0.2357, 0.1732, 0.469], ["O", 0.5253, 0.2091, 0.9531], ["O", 0.9204, 0.8959, 0.654], ["O", 0.9996, 0.4722, 0.4796], ["Y", 0.0306, 0.344, 0.6297], ["Zr", 0.0316, 0.1619, 0.8454], ["O", 0.7705, 0.4606, 0.9589], ["O", 0.627, 0.6665, 0.7628], ["Zr", 0.8441, 0.3373, 0.9141], ["O", 0.729, 0.6606, 0.6298], ["O", 0.4844, 0.0703, 0.7234], ["Zr", 0.733, 0.4593, 0.6202], ["O", 0.3643, 0.6002, 0.8358], ["O", 0.1174, 0.7239, 0.6606], ["O", 0.3831, 0.5919, 0.7489], ["O", 0.8926, 0.6926, 0.6985], ["O", 0.0327, 0.0283, 0.4755], ["Zr", 0.9752, 0.8458, 0.814], ["O", 0.4109, 0.8708, 0.6872], ["Zr", 0.2456, 0.6943, 0.7917], ["O", 0.1782, 0.8541, 0.8184], ["O", 0.8956, 0.4839, 0.8848], ["O", 0.4948, 0.562, 0.9142], ["Zr", 0.5058, 0.2494, 0.889]]}, "definitions": "The barrier for holes is the channel's valence edge less the insulator's, and that for electrons is the insulator's conduction edge less the channel's. By our own rule, the glass's valence edge passes over one filled level for every 20 anions, which in oxides usually puts it 0.2 to 0.7 eV under the highest, and with nitrogen can put it further. Its conduction edge passes over up to as many empty levels that are spread over fewer than ten atoms.", "run_times": ["r²SCAN and HSE06 on the channel's crystal in our DFT code (8 atoms): 26 s on 16 vCPUs (Intel Xeon).", "melt, quench and vibrations of the glass with PET-MAD, 6 runs (103 atoms): 875 to 2,463 s each on 4 vCPUs (AMD EPYC, Intel Xeon).", "r²SCAN relaxation of the glass in our DFT code, 6 runs (103 atoms): 186 to 377 s each on 16 vCPUs (AMD EPYC).", "levels of the glass in our DFT code, once with HSE06 and twice with dielectric-dependent PBE0, 6 runs (103 atoms): 260 to 349 s each on 16 vCPUs (AMD EPYC, Intel Xeon).", "melt and quench of the insulator on the channel with PET-MAD, 10 runs (216 atoms): 528 to 1,448 s each on 16 vCPUs (AMD EPYC, Intel Xeon).", "r²SCAN relaxation of the stack in our DFT code, 10 runs (216 atoms): 92 to 184 s each on 16 vCPUs (AMD EPYC, Intel Xeon)."]}